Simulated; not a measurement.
{"material": "Mo₂S₃ on AlN(10-10)", "family": "contacts to nitride semiconductors", "design": {"semiconductor": "AlN", "face": "(10-10)", "contact": "Mo2S3"}, "name": "Mo₂S₃ on AlN(10-10)", "semiconductor": "AlN", "semiconductor_face": "(10-10)", "contact": "Mo2S3", "contact_structure": "relaxed from COD 1527605", "contact_space_group": "P2_1/m", "spin": "none, so any magnetic order is left out", "terminating_element": null, "segregated_element": null, "method": "Periodic cells of alternating semiconductor and contact, each with two interfaces and its own orientation of the contact, which takes the strain. The learned potential PET-MAD chose each cell's endings and arrangement. Our DFT code then relaxed all but the semiconductor's middle in r²SCAN (PAW, 480 eV). A barrier joins r²SCAN's Fermi level to the bulk's HSE06 band edges through the electrostatic potential in that middle, with spin–orbit coupling in the valence edge. It and the interface energy are means of the cell's two interfaces. The interface energy is against the bulk semiconductor and the strained contact, whose strain energy is the learned potential's, at the chemical potentials given, which are in the middle of any range that is left free, and against the pure element for any added atoms. That with no reservoir has each cell at the potentials that favour it least, of those that the two crystals allow. A relaxation has settled once its forces are under 0.12 eV/Å and the next step promises under 0.03 eV, or once they are under 0.35 eV/Å and two steps have gained under 0.03 eV.", "check_against_measurements": {"summary": "This method failed its comparison with measurements on such contacts. Against published electron barriers of 13 contacts on GaN and AlN, it was 1.16 eV off (root mean square), though studies of n-type and p-type layers differ by more than that among themselves. Within one study, the difference between two contacts was 1.00 eV off, which is worse than the 0.42 eV of predicting none. AlGaN₂, BN, most compounds and interface energies are unchecked. That comparison came before the search was made to favour stoichiometric faces, and a rerun of most of its cases was still worse than predicting none. The calculated gaps of GaN and AlN are 3.15 and 5.61 eV, against a measured 3.43 (Liu et al., MRS Proceedings) and 6.02 (Physical Review B 82, 075208, 2010). So these values are this method's, and aren't known to be a real contact's.", "properties": {}}, "notes": ["every interface is clean and at 0 K; the search lets the outer 3 to 4 Å of each crystal mix, which for a reactive metal can take up most or all of the contact, as that may be only 11 Å thick", "the search is short and can miss the lowest arrangement, and the barriers have no image lowering or band bending", "the k-mesh is shifted to leave out the zone's centre, so states at a band's very edge aren't sampled; a negative barrier means that the Fermi level lies in the band, and its size is rough", "VASP supplied the band edges' small steps from the k-mesh to the true extrema, and the spin–orbit shift", "in choosing the cells, any more or less N than a stoichiometric face has was priced at whichever end of the semiconductor's range of chemical potentials favours it least"], "electron_barrier_eV": 3.48, "hole_barrier_eV": 2.12, "hse06_band_gap_eV": 5.61, "interface_energy_J_per_m2": 1.82, "interface_energy_with_no_reservoir_J_per_m2": 2.15, "values_are": "means over the cells", "cells_without_a_result": 0, "barrier_standard_error_eV": 0.19, "barrier_standard_error_is": "from the 0.27 eV by which such a contact's cells usually scatter", "chemical_potentials_against_the_elements_eV": {"Al": -1.63, "N": -1.63, "Mo": -1.02, "S": -0.68}, "cells": [{"contact_face": "(10-1)", "contact_strains_percent": [5.1, -3.2], "area_angstrom2": 61.8, "formula": "Al72Mo18N71S29", "electron_barrier_eV": 3.37, "hole_barrier_eV": 2.24, "interface_energy_J_per_m2": 1.68, "rough_electron_barriers_at_the_semiconductors_upper_and_lower_faces_from_the_field_in_its_middle_eV": [3.0, 3.74], "k_mesh": [4, 4, 1], "largest_force_eV_per_angstrom": 0.086, "relaxation_settled": true, "thickest_mixed_layer_angstrom": 0.0, "contact_atoms": 47, "contact_atoms_over_3.6_angstrom_from_the_semiconductors": 32, "structure_from_the_learned_potential": {"lattice_angstrom": [[6.212, 0.0, 0.0], [0.0, 9.947, 0.0], [2.418, 2.329, 37.705]], "species": ["S", "S", "S", "S", "Mo", "Mo", "Mo", "Mo", "Mo", "Mo", "S", "Mo", "Mo", "S", "S", "S", "S", "S", "N", "N", "Al", "Al", "Al", "Al", "N", "N", "Al", "Al", "N", "N", "N", "N", "Al", "Al", "N", "N", "Al", "Al", "Al", "Al", "N", "N", "Al", "Al", "N", "N", "N", "N", "Al", "Al", "Al", "N", "Al", "N", "Al", "N", "Al", "N", "Al", "N", "Al", "N", "Al", "N", "Al", "N", "Al", "N", "Al", "N", "Al", "N", "Al", "N", "Al", "N", "Al", "N", "Al", "N", "Al", "N", "Al", "N", "Al", "N", "Al", "N", "Al", "N", "Al", "N", "Al", "N", "Al", "N", "Al", "N", "Al", "N", "Al", "N", "Al", "N", "Al", "N", "Al", "N", "Al", "N", "Al", "N", "Al", "N", "Al", "N", "Al", "N", "Al", "N", "Al", "N", "Al", "N", "Al", "N", "Al", "N", "Al", "N", "Al", "Al", "Al", "Al", "N", "N", "N", "N", "N", "Al", "N", "Al", "N", "N", "Al", "Al", "Al", "N", "N", "Al", "Al", "Al", "N", "N", "Al", "N", "N", "N", "Al", "Al", "Al", "S", "S", "Mo", "S", "Mo", "S", "S", "S", "S", "S", "S", "S", "S", "Mo", "Mo", "Mo", "Mo", "Mo", "Mo", "Mo", "Mo", "S", "S", "S", "S", "S", "S", "S", "S"], "cartesian_positions_angstrom": [[1.097, 7.466, -16.564], [4.168, 7.359, -16.439], [2.654, 4.393, -15.931], [5.787, 4.478, -15.936], [4.312, 2.66, -15.936], [1.05, 2.658, -15.923], [1.189, 9.317, -15.196], [4.068, 9.257, -15.161], [5.865, 6.921, -14.825], [2.512, 6.857, -14.793], [4.261, 1.628, -13.8], [2.827, 3.444, -13.743], [5.768, 3.471, -13.735], [1.172, 1.721, -13.771], [5.752, 8.862, -13.551], [2.595, 8.756, -13.438], [4.151, 5.537, -13.29], [1.019, 5.539, -13.286], [3.024, 3.252, -11.422], [6.112, 3.261, -11.422], [3.163, 5.093, -11.097], [0.048, 5.1, -11.092], [6.184, 9.766, -11.09], [3.079, 9.775, -11.06], [0.042, 7.999, -10.931], [3.15, 8.006, -10.917], [1.485, 2.585, -10.542], [4.595, 2.582, -10.528], [1.519, 0.654, -10.456], [4.633, 0.651, -10.449], [1.604, 5.579, -10.223], [4.706, 5.583, -10.216], [4.701, 7.458, -10.185], [1.59, 7.456, -10.188], [1.529, 3.066, -8.637], [4.635, 3.067, -8.63], [1.537, 9.97, -8.526], [4.649, 9.97, -8.523], [1.568, 4.956, -8.468], [4.673, 4.958, -8.464], [1.565, 8.086, -8.406], [4.673, 8.086, -8.404], [3.087, 2.505, -7.69], [6.195, 2.506, -7.689], [3.093, 0.616, -7.66], [6.2, 0.618, -7.656], [0.014, 5.563, -7.594], [3.118, 5.563, -7.594], [0.012, 7.48, -7.569], [3.118, 7.481, -7.571], [3.104, 0.021, -5.834], [3.107, 8.071, -5.796], [3.107, 4.976, -5.811], [3.102, 3.077, -5.864], [6.211, 0.021, -5.833], [6.214, 8.071, -5.795], [6.214, 4.976, -5.811], [6.209, 3.077, -5.863], [1.553, 7.475, -4.931], [1.553, 5.576, -4.931], [1.553, 2.501, -4.931], [1.553, 0.602, -4.931], [4.659, 7.475, -4.931], [4.659, 5.576, -4.931], [4.659, 2.501, -4.931], [4.659, 0.602, -4.931], [4.659, 0.014, -3.138], [4.659, 8.062, -3.138], [4.659, 4.988, -3.138], [4.659, 3.089, -3.138], [1.553, 0.014, -3.138], [1.553, 8.062, -3.138], [1.553, 4.988, -3.138], [1.553, 3.089, -3.138], [3.106, 7.475, -2.242], [3.106, 5.576, -2.242], [3.106, 2.501, -2.242], [3.106, 0.602, -2.242], [6.212, 7.475, -2.242], [6.212, 5.576, -2.242], [6.212, 2.501, -2.242], [6.212, 0.602, -2.242], [6.212, 0.014, -0.448], [6.212, 8.062, -0.448], [6.212, 4.988, -0.448], [6.212, 3.089, -0.448], [3.106, 0.014, -0.448], [3.106, 8.062, -0.448], [3.106, 4.988, -0.448], [3.106, 3.089, -0.448], [4.659, 7.475, 0.448], [4.659, 5.576, 0.448], [4.659, 2.501, 0.448], [4.659, 0.602, 0.448], [1.553, 7.475, 0.448], [1.553, 5.576, 0.448], [1.553, 2.501, 0.448], [1.553, 0.602, 0.448], [1.553, 0.014, 2.242], [1.553, 8.062, 2.242], [1.553, 4.988, 2.242], [1.553, 3.089, 2.242], [4.659, 0.014, 2.242], [4.659, 8.062, 2.242], [4.659, 4.988, 2.242], [4.659, 3.089, 2.242], [6.212, 7.475, 3.138], [6.212, 5.576, 3.138], [6.212, 2.501, 3.138], [6.212, 0.602, 3.138], [3.106, 7.475, 3.138], [3.106, 5.576, 3.138], [3.106, 2.501, 3.138], [3.106, 0.602, 3.138], [3.106, 0.014, 4.931], [3.106, 8.062, 4.931], [3.106, 4.988, 4.931], [3.106, 3.089, 4.931], [6.212, 0.014, 4.931], [6.212, 8.062, 4.931], [6.212, 4.988, 4.931], [6.212, 3.089, 4.931], [1.551, 7.471, 5.815], [1.552, 5.572, 5.834], [1.552, 2.502, 5.824], [1.555, 0.607, 5.827], [4.658, 7.473, 5.819], [4.658, 5.573, 5.842], [4.659, 2.506, 5.83], [4.662, 0.606, 5.832], [1.566, 9.962, 7.605], [4.678, 9.957, 7.61], [1.549, 4.98, 7.623], [4.656, 4.995, 7.633], [1.544, 8.064, 7.608], [4.653, 8.054, 7.622], [1.547, 3.086, 7.639], [4.657, 3.096, 7.65], [3.126, 0.615, 8.498], [3.084, 7.46, 8.491], [0.023, 0.615, 8.518], [6.212, 7.46, 8.497], [3.082, 5.562, 8.538], [0.016, 5.56, 8.544], [3.098, 2.505, 8.52], [6.211, 2.504, 8.527], [3.172, 9.97, 10.262], [3.063, 8.091, 10.268], [6.182, 8.094, 10.274], [0.057, 9.979, 10.297], [3.192, 4.988, 10.341], [6.111, 4.988, 10.349], [3.072, 3.091, 10.364], [6.194, 3.085, 10.383], [4.611, 7.422, 11.126], [4.651, 5.629, 11.152], [4.732, 0.643, 11.146], [1.658, 0.606, 11.186], [4.622, 2.513, 11.238], [1.523, 2.474, 11.268], [1.5, 7.739, 11.287], [1.553, 5.523, 11.81], [3.473, 8.249, 13.175], [4.714, 0.241, 13.179], [0.359, 8.554, 13.207], [2.121, 0.247, 13.256], [3.477, 2.281, 13.477], [0.352, 2.015, 13.547], [5.014, 0.152, 15.725], [1.985, 0.197, 15.769], [3.532, 6.895, 15.843], [0.405, 6.994, 15.73], [1.944, 3.925, 16.146], [5.107, 4.035, 16.152], [3.613, 2.218, 16.26], [0.326, 2.152, 16.215], [3.628, 8.698, 17.261], [0.301, 8.754, 17.245], [5.184, 6.334, 17.467], [1.852, 6.388, 17.457], [5.164, 3.112, 18.355], [1.874, 3.069, 18.345], [3.541, 1.36, 18.427], [0.389, 1.237, 18.403], [5.078, 8.099, 18.976], [1.954, 8.212, 18.864], [3.508, 5.029, 19.008], [0.45, 5.068, 19.049], [5.094, 3.021, 21.017], [1.947, 3.002, 21.05]]}, "structure_relaxed_in_r2scan": {"lattice_angstrom": [[6.212, 0.0, 0.0], [0.0, 9.947, 0.0], [2.444, 2.234, 37.768]], "species": ["S", "S", "S", "S", "Mo", "Mo", "Mo", "Mo", "Mo", "Mo", "S", "Mo", "Mo", "S", "S", "S", "S", "S", "N", "N", "Al", "Al", "Al", "Al", "N", "N", "Al", "Al", "N", "N", "N", "N", "Al", "Al", "N", "N", "Al", "Al", "Al", "Al", "N", "N", "Al", "Al", "N", "N", "N", "N", "Al", "Al", "Al", "N", "Al", "N", "Al", "N", "Al", "N", "Al", "N", "Al", "N", "Al", "N", "Al", "N", "Al", "N", "Al", "N", "Al", "N", "Al", "N", "Al", "N", "Al", "N", "Al", "N", "Al", "N", "Al", "N", "Al", "N", "Al", "N", "Al", "N", "Al", "N", "Al", "N", "Al", "N", "Al", "N", "Al", "N", "Al", "N", "Al", "N", "Al", "N", "Al", "N", "Al", "N", "Al", "N", "Al", "N", "Al", "N", "Al", "N", "Al", "N", "Al", "N", "Al", "N", "Al", "N", "Al", "N", "Al", "N", "Al", "Al", "Al", "Al", "N", "N", "N", "N", "N", "Al", "N", "Al", "N", "N", "Al", "Al", "Al", "N", "N", "Al", "Al", "Al", "N", "N", "Al", "N", "N", "N", "Al", "Al", "Al", "S", "S", "Mo", "S", "Mo", "S", "S", "S", "S", "S", "S", "S", "S", "Mo", "Mo", "Mo", "Mo", "Mo", "Mo", "Mo", "Mo", "S", "S", "S", "S", "S", "S", "S", "S"], "cartesian_positions_angstrom": [[1.118, 7.542, -16.551], [4.181, 7.41, -16.426], [2.661, 4.411, -15.957], [5.792, 4.537, -15.874], [4.357, 2.697, -15.992], [1.008, 2.682, -15.982], [1.239, 9.419, -15.189], [4.059, 9.345, -15.159], [5.889, 7.027, -14.79], [2.506, 6.941, -14.773], [4.241, 1.688, -13.83], [2.81, 3.503, -13.783], [5.736, 3.501, -13.73], [1.163, 1.776, -13.799], [5.773, 9.006, -13.547], [2.602, 8.843, -13.408], [4.156, 5.525, -13.271], [1.023, 5.611, -13.271], [3.03, 3.256, -11.41], [6.119, 3.272, -11.414], [3.173, 5.086, -11.083], [0.057, 5.103, -11.076], [6.172, 9.769, -11.119], [3.067, 9.781, -11.068], [0.041, 8.002, -10.935], [3.15, 8.014, -10.901], [1.49, 2.586, -10.539], [4.596, 2.584, -10.525], [1.508, 0.659, -10.447], [4.628, 0.657, -10.445], [1.615, 5.581, -10.218], [4.715, 5.586, -10.209], [4.703, 7.462, -10.186], [1.587, 7.46, -10.189], [1.531, 3.071, -8.629], [4.638, 3.072, -8.623], [1.534, 9.971, -8.539], [4.649, 9.97, -8.537], [1.572, 4.961, -8.468], [4.676, 4.962, -8.463], [1.564, 8.087, -8.404], [4.675, 8.089, -8.4], [3.088, 2.504, -7.692], [6.196, 2.506, -7.69], [3.092, 0.617, -7.66], [6.2, 0.62, -7.655], [0.018, 5.566, -7.592], [3.121, 5.567, -7.591], [0.013, 7.482, -7.57], [3.118, 7.484, -7.575], [3.104, 0.02, -5.842], [3.107, 8.072, -5.793], [3.108, 4.977, -5.816], [3.103, 3.079, -5.86], [6.21, 0.02, -5.84], [6.214, 8.072, -5.79], [6.214, 4.977, -5.816], [6.209, 3.079, -5.859], [1.553, 7.475, -4.931], [1.553, 5.576, -4.931], [1.553, 2.501, -4.931], [1.553, 0.602, -4.931], [4.659, 7.475, -4.931], [4.659, 5.576, -4.931], [4.659, 2.501, -4.931], [4.659, 0.602, -4.931], [4.659, 0.014, -3.138], [4.659, 8.062, -3.138], [4.659, 4.988, -3.138], [4.659, 3.089, -3.138], [1.553, 0.014, -3.138], [1.553, 8.062, -3.138], [1.553, 4.988, -3.138], [1.553, 3.089, -3.138], [3.106, 7.475, -2.242], [3.106, 5.576, -2.242], [3.106, 2.501, -2.242], [3.106, 0.602, -2.242], [6.212, 7.475, -2.242], [6.212, 5.576, -2.242], [6.212, 2.501, -2.242], [6.212, 0.602, -2.242], [6.212, 0.014, -0.448], [6.212, 8.062, -0.448], [6.212, 4.988, -0.448], [6.212, 3.089, -0.448], [3.106, 0.014, -0.448], [3.106, 8.062, -0.448], [3.106, 4.988, -0.448], [3.106, 3.089, -0.448], [4.659, 7.475, 0.448], [4.659, 5.576, 0.448], [4.659, 2.501, 0.448], [4.659, 0.602, 0.448], [1.553, 7.475, 0.448], [1.553, 5.576, 0.448], [1.553, 2.501, 0.448], [1.553, 0.602, 0.448], [1.553, 0.014, 2.242], [1.553, 8.062, 2.242], [1.553, 4.988, 2.242], [1.553, 3.089, 2.242], [4.659, 0.014, 2.242], [4.659, 8.062, 2.242], [4.659, 4.988, 2.242], [4.659, 3.089, 2.242], [6.212, 7.475, 3.138], [6.212, 5.576, 3.138], [6.212, 2.501, 3.138], [6.212, 0.602, 3.138], [3.106, 7.475, 3.138], [3.106, 5.576, 3.138], [3.106, 2.501, 3.138], [3.106, 0.602, 3.138], [3.106, 0.014, 4.931], [3.106, 8.062, 4.931], [3.106, 4.988, 4.931], [3.106, 3.089, 4.931], [6.212, 0.014, 4.931], [6.212, 8.062, 4.931], [6.212, 4.988, 4.931], [6.212, 3.089, 4.931], [1.551, 7.471, 5.821], [1.552, 5.573, 5.832], [1.551, 2.502, 5.83], [1.554, 0.605, 5.825], [4.658, 7.473, 5.826], [4.659, 5.574, 5.84], [4.659, 2.505, 5.835], [4.663, 0.605, 5.83], [1.563, 9.964, 7.611], [4.676, 9.958, 7.615], [1.547, 4.982, 7.626], [4.655, 4.998, 7.638], [1.542, 8.065, 7.609], [4.653, 8.055, 7.623], [1.542, 3.087, 7.635], [4.652, 3.099, 7.644], [3.124, 0.617, 8.491], [3.083, 7.465, 8.504], [0.02, 0.616, 8.515], [6.211, 7.466, 8.513], [3.08, 5.568, 8.532], [0.015, 5.565, 8.539], [3.093, 2.507, 8.526], [6.204, 2.506, 8.536], [3.166, 9.977, 10.267], [3.058, 8.102, 10.271], [6.183, 8.103, 10.282], [0.054, 9.984, 10.308], [3.185, 4.984, 10.339], [6.106, 4.984, 10.349], [3.062, 3.096, 10.35], [6.179, 3.087, 10.375], [4.612, 7.429, 11.138], [4.646, 5.637, 11.126], [4.721, 0.644, 11.137], [1.651, 0.616, 11.174], [4.605, 2.505, 11.241], [1.514, 2.476, 11.262], [1.504, 7.74, 11.298], [1.548, 5.521, 11.806], [3.502, 8.224, 13.182], [4.702, 0.219, 13.177], [0.361, 8.562, 13.2], [2.128, 0.231, 13.245], [3.493, 2.284, 13.457], [0.348, 2.018, 13.532], [4.973, 0.165, 15.694], [2.017, 0.234, 15.752], [3.547, 6.782, 15.867], [0.417, 6.98, 15.726], [1.943, 3.863, 16.111], [5.136, 4.017, 16.185], [3.657, 2.19, 16.287], [0.302, 2.106, 16.22], [3.654, 8.657, 17.213], [0.301, 8.782, 17.219], [5.248, 6.292, 17.486], [1.837, 6.38, 17.49], [5.232, 3.123, 18.401], [1.857, 3.084, 18.356], [3.566, 1.402, 18.474], [0.405, 1.216, 18.405], [5.106, 8.09, 18.956], [1.971, 8.246, 18.849], [3.526, 4.98, 19.005], [0.51, 5.047, 19.109], [5.138, 2.983, 21.042], [1.985, 3.016, 21.057]]}}, {"contact_face": "(001)", "contact_strains_percent": [3.3, 1.2], "area_angstrom2": 61.8, "formula": "Al72Mo18N72S30", "electron_barrier_eV": 3.6, "hole_barrier_eV": 2.01, "interface_energy_J_per_m2": 1.96, "k_mesh": [4, 4, 1], "largest_force_eV_per_angstrom": 0.093, "relaxation_settled": true, "thickest_mixed_layer_angstrom": 0.0, "contact_atoms": 48, "contact_atoms_over_3.6_angstrom_from_the_semiconductors": 36, "structure_from_the_learned_potential": {"lattice_angstrom": [[6.212, 0.0, 0.0], [0.0, 9.947, 0.0], [-1.753, 0.838, 37.978]], "species": ["S", "S", "S", "S", "S", "S", "Mo", "Mo", "Mo", "Mo", "Mo", "Mo", "S", "S", "S", "S", "S", "S", "N", "Al", "Al", "Al", "N", "N", "Al", "N", "N", "Al", "N", "N", "N", "Al", "Al", "Al", "Al", "N", "Al", "N", "Al", "Al", "N", "N", "N", "Al", "N", "N", "N", "Al", "Al", "Al", "Al", "N", "Al", "N", "Al", "N", "Al", "N", "Al", "N", "Al", "N", "Al", "N", "Al", "N", "Al", "N", "Al", "N", "Al", "N", "Al", "N", "Al", "N", "Al", "N", "Al", "N", "Al", "N", "Al", "N", "Al", "N", "Al", "N", "Al", "N", "Al", "N", "Al", "N", "Al", "N", "Al", "N", "Al", "N", "Al", "N", "Al", "N", "Al", "N", "Al", "N", "Al", "N", "Al", "N", "Al", "N", "Al", "N", "Al", "N", "Al", "N", "Al", "N", "Al", "N", "Al", "N", "Al", "N", "Al", "N", "Al", "Al", "Al", "N", "N", "N", "Al", "N", "N", "N", "Al", "Al", "N", "Al", "N", "Al", "Al", "Al", "Al", "N", "N", "Al", "N", "N", "N", "Al", "N", "N", "Al", "Al", "Al", "N", "S", "S", "S", "S", "S", "S", "Mo", "Mo", "Mo", "Mo", "Mo", "Mo", "S", "S", "S", "S", "S", "S", "Mo", "Mo", "Mo", "S", "S", "S", "S", "S", "S", "Mo", "Mo", "Mo"], "cartesian_positions_angstrom": [[5.342, 7.971, -16.511], [5.367, 1.327, -16.418], [5.264, 4.542, -16.292], [2.116, 6.22, -16.202], [2.123, 9.614, -16.199], [2.248, 2.9, -16.111], [4.613, 9.614, -14.915], [4.602, 6.449, -14.861], [0.768, 7.918, -14.826], [0.805, 4.387, -14.758], [4.574, 2.765, -14.716], [0.816, 1.439, -14.721], [3.138, 7.94, -13.859], [3.251, 4.7, -13.614], [3.17, 1.143, -13.47], [0.085, 9.61, -13.32], [0.112, 6.196, -13.296], [0.022, 2.953, -13.081], [6.205, 3.226, -11.374], [3.117, 4.84, -11.195], [3.11, 0.062, -11.173], [0.001, 5.232, -11.138], [3.099, 8.192, -11.1], [3.092, 3.053, -11.082], [-0.0, 9.745, -11.006], [6.202, 7.956, -10.957], [1.612, 5.579, -10.345], [4.627, 2.509, -10.347], [1.516, 0.635, -10.343], [4.697, 0.635, -10.342], [4.608, 5.576, -10.336], [1.569, 2.511, -10.341], [1.606, 7.495, -10.297], [4.594, 7.493, -10.295], [1.56, 4.983, -8.519], [4.691, 3.09, -8.541], [4.653, 4.982, -8.516], [1.517, 3.092, -8.538], [1.56, 9.951, -8.504], [4.651, 9.951, -8.503], [1.573, 8.062, -8.468], [4.634, 8.063, -8.467], [0.0, 5.58, -7.644], [3.104, 2.518, -7.652], [3.105, 0.622, -7.634], [-0.001, 0.597, -7.626], [3.105, 5.562, -7.621], [6.21, 7.485, -7.627], [6.21, 2.495, -7.616], [3.104, 7.471, -7.587], [3.106, 0.02, -5.828], [3.105, 8.068, -5.808], [3.106, 4.982, -5.822], [3.106, 3.085, -5.845], [6.212, 0.007, -5.825], [6.212, 8.057, -5.824], [6.212, 4.991, -5.835], [6.211, 3.09, -5.828], [1.553, 7.475, -4.931], [1.553, 5.576, -4.931], [1.553, 2.501, -4.931], [1.553, 0.602, -4.931], [4.659, 7.475, -4.931], [4.659, 5.576, -4.931], [4.659, 2.501, -4.931], [4.659, 0.602, -4.931], [4.659, 0.014, -3.138], [4.659, 8.062, -3.138], [4.659, 4.988, -3.138], [4.659, 3.089, -3.138], [1.553, 0.014, -3.138], [1.553, 8.062, -3.138], [1.553, 4.988, -3.138], [1.553, 3.089, -3.138], [3.106, 7.475, -2.242], [3.106, 5.576, -2.242], [3.106, 2.501, -2.242], [3.106, 0.602, -2.242], [6.212, 7.475, -2.242], [6.212, 5.576, -2.242], [6.212, 2.501, -2.242], [6.212, 0.602, -2.242], [6.212, 0.014, -0.448], [6.212, 8.062, -0.448], [6.212, 4.988, -0.448], [6.212, 3.089, -0.448], [3.106, 0.014, -0.448], [3.106, 8.062, -0.448], [3.106, 4.988, -0.448], [3.106, 3.089, -0.448], [4.659, 7.475, 0.448], [4.659, 5.576, 0.448], [4.659, 2.501, 0.448], [4.659, 0.602, 0.448], [1.553, 7.475, 0.448], [1.553, 5.576, 0.448], [1.553, 2.501, 0.448], [1.553, 0.602, 0.448], [1.553, 0.014, 2.242], [1.553, 8.062, 2.242], [1.553, 4.988, 2.242], [1.553, 3.089, 2.242], [4.659, 0.014, 2.242], [4.659, 8.062, 2.242], [4.659, 4.988, 2.242], [4.659, 3.089, 2.242], [6.212, 7.475, 3.138], [6.212, 5.576, 3.138], [6.212, 2.501, 3.138], [6.212, 0.602, 3.138], [3.106, 7.475, 3.138], [3.106, 5.576, 3.138], [3.106, 2.501, 3.138], [3.106, 0.602, 3.138], [3.106, 0.014, 4.931], [3.106, 8.062, 4.931], [3.106, 4.988, 4.931], [3.106, 3.089, 4.931], [6.212, 0.014, 4.931], [6.212, 8.062, 4.931], [6.212, 4.988, 4.931], [6.212, 3.089, 4.931], [1.553, 7.479, 5.835], [1.553, 5.578, 5.828], [1.553, 2.495, 5.826], [1.553, 0.598, 5.823], [4.659, 7.469, 5.823], [4.658, 5.573, 5.845], [4.659, 2.508, 5.828], [4.659, 0.609, 5.807], [4.661, 9.96, 7.586], [1.555, 4.985, 7.615], [1.555, 9.974, 7.626], [4.66, 8.051, 7.621], [1.553, 3.086, 7.626], [4.659, 3.111, 7.634], [4.661, 5.007, 7.653], [1.552, 8.069, 7.644], [3.131, 0.606, 8.465], [6.191, 0.605, 8.466], [3.113, 2.494, 8.503], [6.205, 2.494, 8.505], [0.037, 5.581, 8.538], [3.112, 7.472, 8.516], [3.074, 5.58, 8.54], [6.205, 7.473, 8.519], [3.172, 9.984, 10.293], [6.159, 9.987, 10.295], [6.196, 5.003, 10.342], [3.158, 8.068, 10.335], [3.065, 3.128, 10.341], [3.137, 5.002, 10.347], [0.037, 3.127, 10.343], [6.153, 8.071, 10.345], [1.563, 0.502, 10.954], [1.552, 2.29, 11.009], [4.672, 5.545, 11.08], [4.665, 0.739, 11.096], [1.552, 7.724, 11.136], [4.653, 2.555, 11.17], [4.649, 7.332, 11.196], [1.561, 5.722, 11.376], [1.527, 5.451, 13.088], [1.455, 8.685, 13.297], [1.457, 2.158, 13.324], [4.592, 3.637, 13.47], [4.525, 7.188, 13.621], [4.623, 0.48, 13.854], [0.734, 3.938, 14.722], [3.192, 5.255, 14.711], [0.762, 6.892, 14.767], [0.789, 0.451, 14.82], [3.168, 8.933, 14.866], [3.152, 2.163, 14.906], [5.524, 5.41, 16.124], [5.645, 2.162, 16.181], [5.657, 8.703, 16.213], [2.524, 7.03, 16.305], [2.392, 3.824, 16.412], [2.426, 0.517, 16.502], [0.312, 6.953, 17.924], [0.341, 0.494, 17.95], [0.336, 3.871, 17.94], [4.455, 7.043, 18.942], [4.433, 0.501, 18.88], [4.384, 3.788, 18.814], [1.571, 8.7, 19.026], [1.581, 2.164, 19.1], [1.612, 5.439, 19.173], [5.692, 8.771, 20.022], [5.673, 2.218, 20.025], [5.678, 5.307, 20.087]]}, "structure_relaxed_in_r2scan": {"lattice_angstrom": [[6.212, 0.0, 0.0], [0.0, 9.947, 0.0], [-1.795, 0.847, 38.071]], "species": ["S", "S", "S", "S", "S", "S", "Mo", "Mo", "Mo", "Mo", "Mo", "Mo", "S", "S", "S", "S", "S", "S", "N", "Al", "Al", "Al", "N", "N", "Al", "N", "N", "Al", "N", "N", "N", "Al", "Al", "Al", "Al", "N", "Al", "N", "Al", "Al", "N", "N", "N", "Al", "N", "N", "N", "Al", "Al", "Al", "Al", "N", "Al", "N", "Al", "N", "Al", "N", "Al", "N", "Al", "N", "Al", "N", "Al", "N", "Al", "N", "Al", "N", "Al", "N", "Al", "N", "Al", "N", "Al", "N", "Al", "N", "Al", "N", "Al", "N", "Al", "N", "Al", "N", "Al", "N", "Al", "N", "Al", "N", "Al", "N", "Al", "N", "Al", "N", "Al", "N", "Al", "N", "Al", "N", "Al", "N", "Al", "N", "Al", "N", "Al", "N", "Al", "N", "Al", "N", "Al", "N", "Al", "N", "Al", "N", "Al", "N", "Al", "N", "Al", "N", "Al", "Al", "Al", "N", "N", "N", "Al", "N", "N", "N", "Al", "Al", "N", "Al", "N", "Al", "Al", "Al", "Al", "N", "N", "Al", "N", "N", "N", "Al", "N", "N", "Al", "Al", "Al", "N", "S", "S", "S", "S", "S", "S", "Mo", "Mo", "Mo", "Mo", "Mo", "Mo", "S", "S", "S", "S", "S", "S", "Mo", "Mo", "Mo", "S", "S", "S", "S", "S", "S", "Mo", "Mo", "Mo"], "cartesian_positions_angstrom": [[5.331, 8.016, -16.47], [5.454, 1.348, -16.441], [5.372, 4.544, -16.348], [2.133, 6.234, -16.259], [2.165, 9.643, -16.253], [2.275, 2.916, -16.152], [4.618, 9.749, -14.909], [4.707, 6.342, -14.909], [0.802, 7.92, -14.84], [0.853, 4.399, -14.747], [4.582, 2.815, -14.783], [0.858, 1.454, -14.722], [3.202, 7.932, -13.926], [3.262, 4.701, -13.639], [3.16, 1.18, -13.505], [0.104, 9.642, -13.322], [0.168, 6.192, -13.295], [0.022, 2.961, -13.1], [6.2, 3.247, -11.386], [3.122, 4.858, -11.186], [3.111, 0.036, -11.16], [0.008, 5.251, -11.138], [3.102, 8.187, -11.06], [3.094, 3.074, -11.094], [0.003, 9.746, -11.004], [6.206, 7.964, -10.942], [1.615, 5.583, -10.336], [4.621, 2.513, -10.36], [1.521, 0.642, -10.343], [4.696, 0.641, -10.346], [4.616, 5.583, -10.332], [1.576, 2.515, -10.352], [1.608, 7.5, -10.283], [4.598, 7.499, -10.283], [1.562, 4.986, -8.521], [4.688, 3.093, -8.551], [4.656, 4.986, -8.52], [1.519, 3.094, -8.546], [1.56, 9.95, -8.51], [4.653, 9.95, -8.51], [1.569, 8.064, -8.454], [4.641, 8.065, -8.453], [0.002, 5.578, -7.641], [3.104, 2.517, -7.657], [3.106, 0.624, -7.637], [0.0, 0.601, -7.628], [3.108, 5.563, -7.62], [6.211, 7.484, -7.618], [6.21, 2.497, -7.624], [3.106, 7.474, -7.586], [3.106, 0.019, -5.831], [3.106, 8.068, -5.805], [3.106, 4.982, -5.824], [3.106, 3.086, -5.847], [6.212, 0.007, -5.828], [6.212, 8.059, -5.816], [6.212, 4.99, -5.836], [6.211, 3.09, -5.832], [1.553, 7.475, -4.931], [1.553, 5.576, -4.931], [1.553, 2.501, -4.931], [1.553, 0.602, -4.931], [4.659, 7.475, -4.931], [4.659, 5.576, -4.931], [4.659, 2.501, -4.931], [4.659, 0.602, -4.931], [4.659, 0.014, -3.138], [4.659, 8.062, -3.138], [4.659, 4.988, -3.138], [4.659, 3.089, -3.138], [1.553, 0.014, -3.138], [1.553, 8.062, -3.138], [1.553, 4.988, -3.138], [1.553, 3.089, -3.138], [3.106, 7.475, -2.242], [3.106, 5.576, -2.242], [3.106, 2.501, -2.242], [3.106, 0.602, -2.242], [6.212, 7.475, -2.242], [6.212, 5.576, -2.242], [6.212, 2.501, -2.242], [6.212, 0.602, -2.242], [6.212, 0.014, -0.448], [6.212, 8.062, -0.448], [6.212, 4.988, -0.448], [6.212, 3.089, -0.448], [3.106, 0.014, -0.448], [3.106, 8.062, -0.448], [3.106, 4.988, -0.448], [3.106, 3.089, -0.448], [4.659, 7.475, 0.448], [4.659, 5.576, 0.448], [4.659, 2.501, 0.448], [4.659, 0.602, 0.448], [1.553, 7.475, 0.448], [1.553, 5.576, 0.448], [1.553, 2.501, 0.448], [1.553, 0.602, 0.448], [1.553, 0.014, 2.242], [1.553, 8.062, 2.242], [1.553, 4.988, 2.242], [1.553, 3.089, 2.242], [4.659, 0.014, 2.242], [4.659, 8.062, 2.242], [4.659, 4.988, 2.242], [4.659, 3.089, 2.242], [6.212, 7.475, 3.138], [6.212, 5.576, 3.138], [6.212, 2.501, 3.138], [6.212, 0.602, 3.138], [3.106, 7.475, 3.138], [3.106, 5.576, 3.138], [3.106, 2.501, 3.138], [3.106, 0.602, 3.138], [3.106, 0.014, 4.931], [3.106, 8.062, 4.931], [3.106, 4.988, 4.931], [3.106, 3.089, 4.931], [6.212, 0.014, 4.931], [6.212, 8.062, 4.931], [6.212, 4.988, 4.931], [6.212, 3.089, 4.931], [1.553, 7.477, 5.835], [1.554, 5.577, 5.832], [1.553, 2.494, 5.828], [1.553, 0.599, 5.816], [4.659, 7.468, 5.824], [4.659, 5.572, 5.848], [4.659, 2.505, 5.831], [4.659, 0.608, 5.805], [4.66, 9.96, 7.587], [1.555, 4.983, 7.623], [1.554, 9.971, 7.619], [4.657, 8.049, 7.619], [1.553, 3.087, 7.628], [4.659, 3.11, 7.637], [4.66, 5.003, 7.657], [1.552, 8.065, 7.641], [3.125, 0.603, 8.454], [6.196, 0.603, 8.455], [3.112, 2.489, 8.509], [6.205, 2.489, 8.51], [0.034, 5.58, 8.547], [3.11, 7.472, 8.52], [3.075, 5.58, 8.552], [6.204, 7.473, 8.519], [3.166, 9.984, 10.284], [6.159, 9.986, 10.284], [6.188, 5.002, 10.353], [3.15, 8.067, 10.332], [3.071, 3.128, 10.345], [3.144, 5.0, 10.362], [0.032, 3.129, 10.344], [6.152, 8.069, 10.333], [1.56, 0.506, 10.943], [1.552, 2.289, 11.002], [4.67, 5.56, 11.095], [4.663, 0.725, 11.061], [1.546, 7.728, 11.134], [4.655, 2.522, 11.16], [4.646, 7.344, 11.183], [1.561, 5.732, 11.39], [1.517, 5.448, 13.108], [1.4, 8.672, 13.282], [1.469, 2.185, 13.319], [4.606, 3.667, 13.517], [4.534, 7.185, 13.64], [4.541, 0.473, 13.926], [0.699, 3.915, 14.738], [3.177, 5.312, 14.767], [0.709, 6.916, 14.761], [0.748, 0.462, 14.807], [3.066, 8.776, 14.91], [3.156, 2.296, 14.928], [5.486, 5.423, 16.198], [5.624, 2.185, 16.232], [5.62, 8.706, 16.261], [2.41, 7.006, 16.372], [2.328, 3.882, 16.444], [2.414, 0.52, 16.441], [0.273, 6.957, 17.99], [0.299, 0.473, 17.966], [0.289, 3.938, 17.999], [4.389, 7.124, 19.006], [4.372, 0.47, 18.864], [4.39, 3.772, 18.978], [1.558, 8.719, 19.044], [1.572, 2.163, 19.058], [1.592, 5.457, 19.233], [5.684, 8.873, 20.08], [5.677, 2.037, 20.033], [5.651, 5.443, 20.099]]}}], "notes_on_the_results": {"notes": ["the search could add or remove atoms at the chemical potentials given, as if from a reservoir, and the interface energy includes what that gained; had the two crystals been their only source, with pure elements left over, the same cells would give 2.15 J/m², or less if those elements reacted in turn"]}, "run_times": ["structure search with the learned potential PET-MAD, 2 runs (190 to 192 atoms): 910 to 947 s each on 16 vCPUs (AMD EPYC).", "r²SCAN relaxation in our DFT code, 2 runs (190 to 192 atoms): 256 to 619 s each on 16 vCPUs (AMD EPYC).", "r²SCAN single point in our DFT code (190 atoms): 620 s on 16 vCPUs (AMD EPYC).", "r²SCAN single point in our DFT code (192 atoms): 220 s on 16 vCPUs (AMD EPYC)."]}